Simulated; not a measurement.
{"formula": "CrMnIrGe", "space_group": "F-43m", "property": "Bader charges", "method": {"name": "r²SCAN, with Bader's analysis of the density", "program": "our DFT code", "known_error": "In our tests on over 100 crystals, our DFT code's and VASP's mean charges of an element differed by 0.01 e in the median, and by about 0.3 e at most, in perchlorates, where our DFT code's match a calculation with all the electrons."}, "notes": ["A Bader charge is not an oxidation state: in a salt it's usually smaller, and in an alloy it also counts how the atoms share the space.", "Our own script averages the atoms' charges, and gives any maximum of the density on a bond between two like atoms of a non-metal or metalloid to those atoms.", "Electrons between the atoms, as in an electride, count as an atom's unless the density has a maximum there.", "The values leave out spin–orbit coupling.", "The remaining notes are on the crystal's structure and ground state.", "r²SCAN puts the magnetic metals Cr, Fe and Co too low in energy beside many of their compounds, so one that has been made can seem unstable, most of all where that element is among its competing phases.", "r²SCAN can give a metal moments that are too large, or that the real one lacks, and can choose the wrong order."], "values": {"mean_charges_e": {"Cr": 0.67, "Mn": 0.67, "Ir": -1.36, "Ge": 0.02}, "mean_basin_volumes_Å3": {"Cr": 10.9, "Mn": 10.4, "Ir": 19.7, "Ge": 13.8}}, "structure": {"cell": {"a": 6.027}, "sites": [["Cr", "4a", 0, 0, 0], ["Mn", "4c", 0.25, 0.25, 0.25], ["Ir", "4b", 0.5, 0.5, 0.5], ["Ge", "4d", 0.75, 0.75, 0.75]], "relaxed_in": "r²SCAN", "starting_structure": "a calculated one from the Open Quantum Materials Database"}, "ground_state": {"method": "r²SCAN", "program": "our DFT code", "energy_above_hull_meV_per_atom": 40, "magnetic_order": "ferrimagnetic"}, "notes_on_the_results": {"notes": ["The remaining notes are on the crystal's structure and ground state.", "Spin–orbit coupling takes the ground state's density of states at the Fermi level from 0.53 to 0.41 per eV per atom."]}, "run_times": {"this_property": ["Our DFT code, r²SCAN single point with Bader charges (4 atoms, 16×16×16 k-mesh, spin-polarised): 63 s on 4 vCPUs (AMD EPYC)."]}}